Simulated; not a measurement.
{"formula": "Pt4SeS3", "space_group": "P-4m2", "property": "second-order optical susceptibility", "method": {"name": "r²SCAN perturbation theory to third order, for the electrons at low frequency with the ions held", "program": "The DFT code, with our own scripts for the figures over directions", "known_error": "The error of these figures isn't known, since our tests against measurement counted no such run."}, "notes": ["The response has local fields but no excitons, and keeps r²SCAN's own gap, which is about 0.9 eV on its k-mesh, though a mesh can miss the band edges.", "The values leave out spin–orbit coupling."], "caution": "Some of these results are doubtful; see the notes after them.", "values": {"powder_d_pm_per_V": null, "largest_d_with_pump_and_harmonic_polarised_alike_pm_per_V": null}, "structure": {"cell": {"a": 3.536, "c": 12.395}, "sites": [["Pt", "2g", 0, 0.5, 0.1331], ["Pt", "2g", 0, 0.5, 0.6221], ["Se", "1a", 0, 0, 0], ["S", "1d", 0, 0, 0.5], ["S", "2e", 0, 0, 0.2556]], "relaxed_in": "r²SCAN", "starting_structure": "a calculated one from the Materials Project"}, "ground_state": {"method": "r²SCAN", "program": "dft", "energy_above_hull_meV_per_atom": 14, "magnetic_order": "none"}, "notes_on_the_results": {"notes": ["This run failed a check, so its figures are only in these notes, as calculated, and aren't given as values. In r²SCAN the least direct gap is only 0.62 eV, under our limit of 0.7 eV, below which a response of third order depends strongly on the gap, and may not be converged.", "d = χ⁽²⁾/2 in pm/V, with x, y and z along a, b and c: d₃₁ = −10.0, and symmetry gives the rest.", "Kurtz and Perry's root mean square over orientations, as for a powder, is 8.49 pm/V. With the pump and its harmonic polarised alike, d reaches 11.6 pm/V, at θ = 55° from z and φ = 0° from x.", "The electrons' refractive index at low frequency is 3.353 for light polarised across c and 4.133 along it. Miller's ratio, the powder's d over the cube of the mean susceptibility of 12.2, is 0.005 pm/V.", "The remaining notes are on the crystal's structure and ground state.", "At its size, the gap in r²SCAN is typically 20 to 40% too narrow, by our tests, and can be under half the real one."]}, "run_times": {"this_property": ["r²SCAN DFPT Raman tensors and χ⁽²⁾ with their ground state (8 atoms, 98 k-points, 576-point k-mesh for the density and further k-points of its own for the field's response): 18 min on 16 vCPUs (Intel Xeon)."]}}